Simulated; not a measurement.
{"defect": "a vacancy of O", "passivant": "Cl", "place": "0.5 Å into the amorphous In₃GaZn₂O₈ from interface 1, amorphous In₃GaZn₂O₈ under amorphous HfO₂", "stack": "amorphous HfO₂ on amorphous In₃GaZn₂O₈", "series": ["the passivants of one O vacancy (at O257, a vacancy of O) in a stack of amorphous HfO₂ on amorphous In₃GaZn₂O₈, by the passivant", "Cl, at the vacancy that O257 leaves in a stack of amorphous HfO₂ on amorphous InGa₃Zn₂O₈, and in stacks made from the same glass, by the channel's share of In among In and Ga"], "model": "The clean cell has 260 atoms and is 11.0 × 11.0 Å in the plane. It repeats 14 Å of amorphous In₃GaZn₂O₈ and 12 Å of amorphous HfO₂, with no vacuum. The periodic stack has 14 Å of amorphous In₃GaZn₂O₈ and 12 Å of amorphous HfO₂, with two abrupt interfaces and no hydrogen. Both glasses were melted and quenched together, with walls to keep their cations from mixing, on the learned potential NEP89, and then annealed on the learned potential PET-MAD, while a restraint kept the layers from polarising along the normal. This one was chosen from 8 that r²SCAN relaxed, by their energies, gaps, built-in fields and odd coordinations. It was quenched as InGaZnO₄, and In then replaced half of the Ga, evenly in depth and on the sites with more neighbours. r²SCAN aged it by keeping whichever of 812 local disturbances lowered it, and relaxed its atoms and its period at a fixed area. The glass rearranged on that replacement, with atoms moving by up to 2.3 Å, so a site may have other neighbours than in the InGaZnO₄ stack. The disorder of so small a cell leaves a built-in field of about 0.4 V/nm in the amorphous In₃GaZn₂O₈, in r²SCAN. It is one model of many possible local structures.", "method": "Plane-wave PAW DFT in our DFT code, with waves that fade out about a cutoff of 510 eV and end at 561, the one k-point (¼, ¼, ¼) and 0.01 eV of Gaussian smearing. The meta-GGA r²SCAN and the screened hybrid HSE06 each relaxed all the atoms, at a fixed lattice. The learned potential PET-MAD, which knows no charge, relaxed 50 starts of the bare defect and 48 with the passivant, and proposed their forms. Rough neutral single points, and then the relaxed states' orbitals, suggested which charges could be stable with the Fermi level between about -0.4 and 3.8 eV on HSE06's scale below. No charge past ±4 was tried, nor past ±2 in a cell that differs from the clean one only by an O atom or an added H. r²SCAN relaxed the likeliest forms, and any that were built by rule, with the charge +2, +1 or 0 when bare and +3, +2, +1 or 0 with the passivant. In each charge that the bare defect or the passivated one held, it also relaxed any new form among the lowest two that another learned potential found from those forms and 32 or more distortions. For the bare and the passivated defect that search had two rounds, whose starts and forms are counted together, repeats included. The second had more and other distortions, and handed up to twice as many forms to r²SCAN. HSE06 relaxed the lowest of them, and further starts. Each charge's lowest state was then solved again with a free spin and a search for lower electronic states. A charge counts only if it stays at the defect, and its periodic images are removed by this study's own solution of Komsa and Pasquarello's model for layered dielectrics. The single points are only of the charges that HSE06 holds. So small a cell can't show a shallow level. A layer's band edges are calculated apart, in the same functional on a k-mesh, and lined up by the potential at its inner atoms. They are the bulk material's, and lack a thin layer's confinement, though a monolayer's are those of the lone sheet. A crystal's have r²SCAN's shift from spin–orbit coupling, which nothing else has, and a glass's lie in the tails of its bands. No energy has vibrations or temperature.", "known_errors": "Against 10 measured activation energies of H₂'s reaction with dangling bonds and of the H's loss, with zero-point terms, HSE06 was 0.35 eV off on average (16% of their size). That missed our marks, but beat predicting no change between like cases. The others' mean misses were: HISS 0.36 eV (17%), r²SCAN 0.39 eV (18%). At the Si and Ge of a channel, its barriers counted from H₂ in the gas were on average 0.33 eV too low (21%), and its energies to free an H atom 0.48 eV too high (18%). Some of the measured barriers count from H₂ dissolved in the oxide, which could move that first error by 0.1 eV (6%) either way. Those are all in Si, SiGe, SiC or SiO₂, and no other material's, passivant's or step's energy was checked. r²SCAN's anharmonic X–H stretches were on average 2.6% from 12 measured ones, some of them on free surfaces. That failed our check, as it did no better between like cases than predicting no change. Against 10 measured levels of dangling bonds at Si and SiC under SiO₂, HSE06 was 0.58 eV off on average (28% of the gap). That failed our check, as it did no better between like cases than predicting no change. On Si its +1/0 levels were on average 0.31 eV too low (28%), and its 0/−1 levels 0.13 eV too high (12%). On SiC those of a C adatom over a second-layer C, which may not be the measured centre, were 2.01 eV too high (62%). Against 46 measured levels of main-group defects in bulk crystals, placed in the middle of such stacks' channels, HSE06 gave a value for 43, and was 0.13 eV off on average (7% of the gap). That missed our marks, but beat predicting no change between like cases. Against 24 measured levels of transition metals placed likewise, HSE06 was 0.18 eV off on average (13% of the gap). That passed our check. Against 9 measured levels in insulators, which are less surely assigned, HSE06 gave a value for 7, and was 0.54 eV off on average (8% of the insulator's calculated gap), mostly too low. That missed our marks, but beat predicting no change between like cases. Against 36 measured valence offsets at insulators, HSE06 was 0.73 eV off on average (36% of their size), mostly too low. That missed our marks, but beat predicting no change between like cases. HSE06's isotropic hyperfine couplings were a median of 22% from 9 measured ones. That missed our marks, but beat predicting no change between like cases. A 4×4 k-mesh moved r²SCAN's formation energies of seven defects by up to 0.03 eV (about 1%) in a stack on Si that is 12 Å wide, and a Si vacancy's by 0.18 eV (about 5%) in one of 11 Å. The search for forms had one round unless the method says two, and it can miss a lower one, above all in a glass. After one round, a harder search put some charge over 0.1 eV lower in r²SCAN in 18 of 70 random defects, by 0.55 eV on average (19% of those formation energies) and up to 1.3. After two, a third round did so in 8 of 50 others, by 0.47 eV on average (23% of those formation energies) and up to 1.0. A state with fewer than two unpaired electrons had our DFT code's light search for lower electronic states, and its standard one lowered none of 180 such states. In 139 defects, VASP's r²SCAN levels on the same structures differed by 0.02 eV on average (0.8% of the first layer's HSE06 gap). In 73 cases drawn at random, a wider search from another seed found a passivated form over 0.1 eV lower in r²SCAN for 21, by up to 3.44 eV (74% of its binding energy). In 69 cases, VASP's r²SCAN binding energy on the same structures differed by 0.03 eV on average (0.5%).", "notes": ["Bare: No vacancy was annealed. An ionic glass can close up around an ionised one, so charge +2 may reach lower forms, which would raise its levels. In two bulk cells of amorphous IGZO, anneals gained 0.5 to 0.9 eV, though much of that may have been the glass's own ageing.", "Bare: A level within about 1 eV of an edge of amorphous In₃GaZn₂O₈ may be that of a carrier which the glass traps by itself, beside the defect.", "Bare: At a level outside the gap of amorphous In₃GaZn₂O₈, one of the two charges would in time give its carrier to those bands. It stays at the defect here, since this thin cell's gap is wider or its own atoms hold it.", "With the passivant: Other charges were tried only in r²SCAN, which gave none that HSE06 took up. This cell can't show a shallow level."], "conventions": "Edges, levels and orbitals count from each functional's own valence edge of amorphous In₃GaZn₂O₈, where that layer comes nearest to the bare defect. A built-in field makes that edge vary with depth, which moves any energy that changes the charge. A binding energy is what it takes to remove the passivant, and a reaction energy is negative where passivation gives energy off. An energy at an edge or at mid-gap has the Fermi level there in amorphous In₃GaZn₂O₈, and each defect in its lowest held charge. Atoms keep their numbers in the clean stack, added ones follow those, and z runs across the layers. Each near atom is at its periodic image nearest the defect, so a bond may cross the cell's edge. An IAO charge is an atom's charge in our DFT code's intrinsic atomic orbitals.", "band_edges_eV": {"HSE06": {"amorphous In₃GaZn₂O₈": {"valence": 0.0, "conduction": 2.26}, "amorphous HfO₂": {"valence": -0.4, "conduction": 5.16}}, "HISS": {"amorphous In₃GaZn₂O₈": {"valence": 0.0, "conduction": 3.19}, "amorphous HfO₂": {"valence": -0.44, "conduction": 5.91}}, "TASK": {"amorphous In₃GaZn₂O₈": {"valence": 0.0, "conduction": 2.07}, "amorphous HfO₂": {"valence": -0.57, "conduction": 4.75}}, "r²SCAN": {"amorphous In₃GaZn₂O₈": {"valence": 0.0, "conduction": 1.18}, "amorphous HfO₂": {"valence": -0.49, "conduction": 3.95}}}, "binding_energy_eV": {"against a free Cl atom": {"with both in charge +1": {"HSE06": 3.71, "HISS": 3.91, "r²SCAN": 3.91}, "at the valence edge": {"HSE06": 1.31, "HISS": 0.93, "r²SCAN": 2.48}, "at mid-gap": {"HSE06": 2.44, "HISS": 2.53, "r²SCAN": 3.07}, "at the conduction edge": {"HSE06": 2.6, "HISS": 2.4, "r²SCAN": 3.04}}}, "reaction_energy_at_mid-gap_eV": {"exchanging atoms with Cl₂ molecules": {"HSE06": -1.14, "HISS": -1.32, "r²SCAN": -1.78}, "from HCl, giving off 1/2 H₂": {"HSE06": -0.16, "HISS": -0.3, "r²SCAN": -0.81}}, "effect on the gap of amorphous In₃GaZn₂O₈": {"bare, it has a deep level in the gap; with the passivant, it has the charge +1 across the gap, as a fixed charge or an ionised donor": ["HSE06", "HISS", "r²SCAN"]}, "lowest_held_charges_as_the_Fermi_level_rises_through_that_gap": {"bare": {"HSE06": ["+2", "0"], "HISS": ["+2", "0"], "TASK": ["+2", "0"], "r²SCAN": ["+2", "0"]}, "passivated": {"HSE06": ["+1"], "HISS": ["+1"], "r²SCAN": ["+1"]}}, "charge_transition_levels_eV": {"bare": {"+2/+1, which are never the lowest together in HSE06": {"HSE06": 2.39, "HISS": 2.98, "TASK": 1.62, "r²SCAN": 1.43}, "+2/0": {"HSE06": 1.77, "HISS": 2.32, "TASK": 0.96, "r²SCAN": 0.87}, "+1/0, which are never the lowest together in HSE06": {"HSE06": 1.15, "HISS": 1.67, "TASK": 0.29, "r²SCAN": 0.31}}, "passivated": "No deep level was found."}, "agreement_of_the_functionals": {"spread_of_the_binding_energy_at_mid-gap": "0.63 eV, or 26% of HSE06's binding energy", "all_give_the_reaction_with_the_elements_one_sign": true, "all_give_one_effect_on_the_gap": true}, "bare_at_mid-gap_in_HSE06": [{"charge": "+2", "net_spin_moment_mu_B": 0, "atoms": [{"atom": "Ga11", "bonds_angstrom": {"O191": 1.794, "O78": 1.811, "O130": 1.838, "O195": 1.941}, "bond_angles_degrees": [91.3, 101.2, 109.9, 110.4, 117.7, 121.2], "iao_charge": 1.0, "iao_charge_in_the_clean_stack": 1.03}, {"atom": "Zn51", "bonds_angstrom": {"O113": 1.847, "O114": 1.92, "O95": 1.935}, "bond_angles_degrees": [88.1, 126.6, 136.6], "iao_charge": 1.49, "iao_charge_in_the_clean_stack": 1.53}, {"atom": "Hf174", "bonds_angstrom": {"O201": 1.897, "O117": 2.02, "O130": 2.072, "O137": 2.088, "O210": 2.117}, "iao_charge": 1.53, "iao_charge_in_the_clean_stack": 1.55}, {"atom": "In5", "bonds_angstrom": {"O105": 2.048, "O250": 2.054, "O249": 2.095, "O260": 2.151, "O218": 2.343}, "iao_charge": 1.17, "iao_charge_in_the_clean_stack": 1.2}, {"atom": "O191", "bonds_angstrom": {"Ga11": 1.794, "Zn41": 1.942, "In26": 2.13}, "bond_angles_degrees": [109.6, 111.6, 136.3], "iao_charge": -0.96, "iao_charge_in_the_clean_stack": -0.92}, {"atom": "O195", "bonds_angstrom": {"Ga11": 1.941, "In2": 2.198, "In15": 2.239, "Hf143": 2.367}, "bond_angles_degrees": [87.3, 90.5, 95.3, 105.5, 139.5, 151.5], "iao_charge": -0.84, "iao_charge_in_the_clean_stack": -0.85}, {"atom": "In9", "bonds_angstrom": {"O132": 2.039, "O65": 2.088, "O260": 2.147, "O83": 2.193, "O121": 2.285}, "iao_charge": 1.17, "iao_charge_in_the_clean_stack": 1.18}, {"atom": "O218", "bonds_angstrom": {"Ga20": 2.083, "Zn42": 2.085, "In15": 2.094, "In5": 2.343}, "bond_angles_degrees": [78.9, 93.6, 96.3, 100.7, 149.3, 157.3], "iao_charge": -0.93, "iao_charge_in_the_clean_stack": -0.91}], "distances_across_the_defect_angstrom": {"Ga11–Hf174": 3.36, "Ga11–Zn51": 3.94, "Zn51–Hf174": 4.04}, "new_bonds_angstrom": {"In5–O260": 2.15, "Ga11–O195": 1.94, "In15–O250": 2.36}, "broken_bonds_angstrom": {"In5–O191": 3.48, "In5–O195": 3.16, "In9–O218": 2.98, "Zn42–O260": 2.53}, "largest_move_of_a_host_atom_angstrom": {"within 5 Å": 0.62, "beyond": 0.92}, "included_correction_for_periodic_images_eV": 0.17}], "passivated_in_HSE06": [{"charge": "+1", "net_spin_moment_mu_B": 0, "atoms": [{"atom": "Cl261", "bonds_angstrom": {"Zn51": 2.235, "Hf174": 2.595}, "bond_angles_degrees": [115.4], "iao_charge": -0.37}, {"atom": "In5", "bonds_angstrom": {"O250": 2.045, "O105": 2.048, "O249": 2.087, "O260": 2.192, "O218": 2.366}, "iao_charge": 1.18, "iao_charge_in_the_clean_stack": 1.2}, {"atom": "O191", "bonds_angstrom": {"Ga11": 1.801, "Zn41": 1.942, "In26": 2.131}, "bond_angles_degrees": [108.8, 112.6, 138.2], "iao_charge": -0.96, "iao_charge_in_the_clean_stack": -0.92}, {"atom": "O195", "bonds_angstrom": {"Ga11": 2.005, "In2": 2.196, "In15": 2.23, "Hf143": 2.331}, "bond_angles_degrees": [86.8, 90.0, 96.5, 104.3, 143.3, 150.0], "iao_charge": -0.84, "iao_charge_in_the_clean_stack": -0.85}, {"atom": "In9", "bonds_angstrom": {"O132": 2.036, "O65": 2.099, "O260": 2.157, "O83": 2.186, "O121": 2.276}, "iao_charge": 1.17, "iao_charge_in_the_clean_stack": 1.18}, {"atom": "O218", "bonds_angstrom": {"Ga20": 2.07, "In15": 2.092, "Zn42": 2.115, "In5": 2.366}, "bond_angles_degrees": [78.3, 93.7, 95.6, 100.7, 150.3, 158.7], "iao_charge": -0.93, "iao_charge_in_the_clean_stack": -0.91}, {"atom": "Zn42", "bonds_angstrom": {"O235": 1.91, "O112": 2.024, "O249": 2.03, "O218": 2.115}, "bond_angles_degrees": [75.6, 79.1, 95.5, 107.6, 132.3, 171.1], "iao_charge": 1.53, "iao_charge_in_the_clean_stack": 1.53}, {"atom": "O260", "bonds_angstrom": {"Ga16": 1.895, "In9": 2.157, "In5": 2.192}, "bond_angles_degrees": [84.9, 110.4, 148.8], "iao_charge": -0.87, "iao_charge_in_the_clean_stack": -0.95}], "new_bonds_angstrom": {"In5–O260": 2.19, "Ga11–O195": 2.01, "In15–O250": 2.39, "Zn51–Cl261": 2.23, "Hf174–Cl261": 2.6}, "broken_bonds_angstrom": {"In5–O191": 3.19, "In5–O195": 3.18, "In9–O218": 2.95, "Zn42–O260": 2.39}, "largest_move_of_a_host_atom_angstrom": {"within 5 Å": 0.6, "beyond": 0.87}, "included_correction_for_periodic_images_eV": 0.01, "near_atoms_angstrom": {"Cl261": [0.0, 0.0, 0.0], "Zn51": [1.93, 0.92, -0.66], "Hf174": [-0.67, 0.47, 2.46], "O210": [-1.26, -1.52, 1.8], "Ga11": [-1.86, 2.06, -0.21], "O78": [-2.38, 0.74, -1.36], "O114": [2.22, -0.7, -1.77], "O104": [-1.0, -2.56, -1.21], "Hf161": [-0.03, -2.94, 0.81], "O130": [-1.98, 1.89, 1.62], "O113": [2.77, 1.3, 0.98], "O137": [1.05, -0.57, 3.02], "O95": [1.66, 1.88, -2.36], "O191": [-0.7, 3.33, -0.76], "In28": [-2.81, -1.45, -1.49], "O117": [0.57, 2.01, 2.94], "O72": [1.67, -2.86, 1.96], "In26": [0.62, 3.67, -2.39], "O195": [-3.6, 3.05, -0.19], "Zn41": [-0.38, 4.68, 0.6], "O105": [-1.06, 2.97, -3.62], "In2": [-4.39, 1.45, -1.47], "Hf143": [-3.22, 3.65, 2.04], "O249": [-3.72, 2.17, -3.37], "O132": [-4.03, -2.9, -2.7], "In5": [-2.75, 4.0, -3.11], "O121": [-1.45, -4.06, -3.84], "O250": [-2.86, -5.37, -1.88], "O112": [3.97, 3.63, -4.19], "In15": [-4.81, 4.84, -0.73], "In9": [-3.7, -4.39, -4.05], "O218": [-5.06, 4.35, -2.75], "O65": [-3.63, -2.99, -5.62], "Zn42": [-5.08, 3.16, -4.5], "Ga20": [4.18, 5.36, -3.17], "O260": [-3.38, 4.74, -5.07], "O83": [5.2, -4.69, -4.57], "O235": [-5.39, 2.13, -6.07], "Ga16": [-2.96, 5.04, -6.9]}}], "higher_forms_with_the_passivant": {"charge +1": {"r²SCAN": [{"eV_higher": 0.46, "net_spin_moment_mu_B": 0, "new_bonds_angstrom": {"In5–O260": 2.28, "Ga11–O195": 2.08, "Ga11–Cl261": 2.6, "In29–O209": 2.3, "Zn51–O85": 2.17, "Zn51–Cl261": 2.28, "Hf174–Cl261": 2.58}, "broken_bonds_angstrom": {"In5–O191": 2.73, "In5–O195": 3.17, "Zn51–O114": 3.09}}, {"eV_higher": 0.53, "net_spin_moment_mu_B": 0, "new_bonds_angstrom": {"In5–O260": 2.45, "Ga11–O95": 1.88, "Ga12–O218": 2.04, "Zn51–Cl261": 2.32, "Hf144–O195": 2.37, "Hf161–Cl261": 2.61, "Hf174–Cl261": 2.64}, "broken_bonds_angstrom": {"In5–O195": 3.45, "Ga12–O95": 3.81, "Ga20–O227": 2.42, "In34–O95": 3.33}}, {"eV_higher": 0.78, "net_spin_moment_mu_B": 0, "new_bonds_angstrom": {"In5–O260": 2.2, "Ga11–O195": 2.05, "Zn51–O242": 2.14, "Zn51–Cl261": 2.4, "Zn60–O213": 2.17, "Hf174–Cl261": 2.6}, "broken_bonds_angstrom": {"In5–O191": 3.09, "In5–O195": 3.21, "Zn42–O260": 2.45, "Zn51–O95": 3.65}}]}}, "charges_tried_and_not_held_with_the_passivant": {"r²SCAN": {"+3": "a hole lay in the stack's own filled states, wholly or in part", "+2": "a hole lay in the stack's own filled states, wholly or in part", "0": "an electron lay in the stack's own empty states, wholly or in part"}}, "run_times": ["r²SCAN relaxation in our DFT code, 32 runs (259 to 260 atoms): 135 to 853 s each on 16 vCPUs (AMD EPYC, Intel Xeon).", "search of the defect's forms with the learned potential PET-MAD, 4 runs (259 to 260 atoms): 141 to 388 s each on 16 vCPUs (AMD EPYC, Intel Xeon).", "r²SCAN single point with a search for lower states in our DFT code, 5 runs (259 to 260 atoms): 172 to 368 s each on 32 vCPUs (AMD EPYC, Intel Xeon).", "r²SCAN rough single points on the proposed forms in our DFT code, 8 runs (259 to 260 atoms): 54 to 237 s each on 16 vCPUs (AMD EPYC).", "relaxations with a learned potential, and not DFT, 8 runs (259 to 260 atoms): 8 to 16 s each on one shared H100.", "HSE06 relaxation in our DFT code, 2 runs (259 to 260 atoms): 35 s each on one H200.", "HSE06 single point with a search for lower states in our DFT code (260 atoms): 1,199 s on 32 vCPUs (AMD EPYC).", "HSE06 relaxation in our DFT code, 3 runs (259 atoms): 300 to 981 s each on 32 vCPUs (AMD EPYC).", "HSE06 single point with a search for lower states in our DFT code (259 atoms): 62 s on one H100.", "HSE06 single point with a search for lower states in our DFT code, 3 runs (259 to 260 atoms): 61 to 109 s each on one H200.", "HISS single point with a search for lower states in our DFT code (259 atoms): 86 s on one H200.", "HISS single point with a search for lower states in our DFT code (260 atoms): 1,479 s on 32 vCPUs (AMD EPYC).", "HISS single point with a search for lower states in our DFT code, 3 runs (259 to 260 atoms): 85 to 137 s each on one H100.", "TASK single point with a search for lower states in our DFT code, 4 runs (259 to 260 atoms): 177 to 327 s each on 32 vCPUs (AMD EPYC).", "HSE06 relaxation in our DFT code (260 atoms): 26 s on one H100."]}